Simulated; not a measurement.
{"formula": "SrAg2F11", "space_group": "I4/mcm", "property": "Bader charges", "method": {"name": "r²SCAN, with Bader's analysis of the density", "program": "our DFT code", "known_error": "In our tests on over 100 crystals, our DFT code's and VASP's mean charges of an element differed by 0.01 e in the median, and by about 0.3 e at most, in perchlorates, where our DFT code's match a calculation with all the electrons."}, "notes": ["Sites are numbered by element in the order of the structure's list, and are given only where an element's atoms differ by 0.05 e or more.", "A Bader charge is not an oxidation state: in a salt it's usually smaller, and in an alloy it also counts how the atoms share the space.", "Our own script averages the atoms' charges, and gives any maximum of the density on a bond between two like atoms of a non-metal or metalloid to those atoms.", "The remaining notes are on the crystal's structure and ground state.", "Where the moments lie on non-metals, the gap in r²SCAN can be far narrower than a hybrid functional's.", "r²SCAN can choose the wrong magnetic order, or give one to a crystal that really has none."], "values": {"mean_charges_e": {"Ag": 1.92, "Sr": 1.79, "F": -0.51}, "charges_of_unlike_sites_e": {"F1": -0.5, "F2": -0.41, "F3": -0.54}, "mean_basin_volumes_Å3": {"Ag": 10.3, "Sr": 16.9, "F": 14.8}}, "structure": {"cell": {"a": 9.076, "c": 10.509}, "sites": [["Ag", "8h", 0.1614, 0.6614, 0], ["Sr", "4a", 0, 0, 0.25], ["F", "4d", 0, 0.5, 0], ["F", "8h", 0.3122, 0.8122, 0], ["F", "32m", 0.0598, 0.2314, 0.3709]], "relaxed_in": "r²SCAN", "starting_structure": "a calculated one from the Alexandria database"}, "ground_state": {"method": "r²SCAN", "program": "our DFT code", "energy_above_hull_meV_per_atom": 37, "magnetic_order": "antiferromagnetic"}, "notes_on_the_results": {"notes": ["The basins leave out 7% of the cell, where the density is under 0.001 electrons per bohr³."]}, "run_times": {"this_property": ["Our DFT code, r²SCAN single point with Bader charges (28 atoms, 5×5×5 k-mesh, spin-polarised): 61 s on 16 vCPUs (Intel Xeon)."]}}